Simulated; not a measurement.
{"series": "Competing phases: rutile TiO₂ with n times 1 Te for Ti, with its cations in a quasi-random order, stress-free", "what_changes": "the share", "about": "These values are gathered from the members' own records, and the series may have further members that aren't given here. A pair of members is compared in the methods that have both. The methods disagree on it if two put it in opposite orders, each by more than any stated margin, and it's otherwise too close to tell if one is within that margin. Signs are counted likewise. A percentage is null where the mean size is within the margin. Agreement between methods doesn't show that they're right.", "quantities": [{"quantity": "the anatase phase's energy over the rutile one's, in meV per formula unit", "methods_and_checks": [{"for": ["n = 0"], "about": "DFT in VASP at 0 K, in small ordered cells, from structures that the learned potential PET-MAD proposed. Each functional has its own relaxations, but for HSE06, which is on the r²SCAN+rVV10 structures. Of the checks against measurements that bear on such cells, r²SCAN+rVV10 passed none and missed 1, as the members' records say. Every method here puts undoped anatase, brookite and α-PbO₂-type TiO₂ below rutile, though all three are measured to lie above it."}, {"for": ["n = 1 in 16 formula units, Ti₁₅TeO₃₂", "n = 1 in 8 formula units, Ti₇TeO₁₆", "n = 2 in 8 formula units, Ti₆Te₂O₁₆", "n = 3 in 8 formula units, Ti₅Te₃O₁₆", "n = 4 in 8 formula units, Ti₄Te₄O₁₆"], "about": "DFT in VASP at 0 K, in small ordered cells, from structures that the learned potential PET-MAD proposed. Each functional has its own relaxations, but for HSE06, which is on the r²SCAN+rVV10 structures. Of the checks against measurements that bear on such cells, r²SCAN+rVV10 passed none and missed 1, as the members' records say. A doped cell is one arrangement in one shape of cell, either of which can decide the sign of a change. Every method here puts undoped anatase, brookite and α-PbO₂-type TiO₂ below rutile, though all three are measured to lie above it."}], "members": [{"member": "n = 0", "r²SCAN+rVV10": -4.3, "PBEsol": -62.8, "LDA": -34.6, "HSE06": -91.3}, {"member": "n = 1 in 16 formula units, Ti₁₅TeO₃₂", "r²SCAN+rVV10": 26.0, "PBEsol": -35.5, "LDA": -5.1, "HSE06": -66.0}, {"member": "n = 1 in 8 formula units, Ti₇TeO₁₆", "r²SCAN+rVV10": 38.4, "PBEsol": -17.5, "LDA": 13.0, "HSE06": -55.7}, {"member": "n = 2 in 8 formula units, Ti₆Te₂O₁₆", "note": "As the cell repeats, its added Te atoms form endless rows of sites under 4.7 Å apart.", "r²SCAN+rVV10": -50.6, "PBEsol": -71.3, "LDA": -21.7, "HSE06": -166.5}, {"member": "n = 3 in 8 formula units, Ti₅Te₃O₁₆", "note": "As the cell repeats, its added Te atoms form endless rows of sites under 4.7 Å apart. The anatase cell is partly rebuilt, since its framework has 1 bond that the ideal phase lacks.", "r²SCAN+rVV10": -37.8, "PBEsol": -33.5, "LDA": -17.1, "HSE06": -74.4}, {"member": "n = 4 in 8 formula units, Ti₄Te₄O₁₆", "note": "As the cell repeats, its added Te atoms form an endless network of sites under 4.7 Å apart. The functionals end in different forms of the rutile cell, whose framework's bonds number 42 in r²SCAN+rVV10, 45 in PBEsol and 47 in the LDA. The anatase cell is partly rebuilt, since its framework has 1 bond that the ideal phase lacks. The functionals end in different forms of the anatase cell, whose framework's bonds number 38 in r²SCAN+rVV10, 39 in PBEsol and 42 in the LDA.", "r²SCAN+rVV10": -67.5, "PBEsol": -48.2, "LDA": -20.6, "HSE06": -120.7}], "agreement": {"margin": 1.5, "all methods": {"on_each_member's_sign": {"agree": 4, "disagree": 2}, "on_each_pair's_order": {"agree": 10, "disagree": 5}}, "PBEsol against r²SCAN+rVV10": {"on_each_member's_sign": {"agree": 4, "disagree": 2}, "on_each_pair's_order": {"agree": 11, "disagree": 4}, "mean_difference": -28.8, "mean_absolute_difference_as_percent_of_the_mean_size": 98.0, "mean_absolute_difference_in_changes_between_members_as_percent_of_their_mean_size": 79.2}, "LDA against r²SCAN+rVV10": {"on_each_member's_sign": {"agree": 5, "disagree": 1}, "on_each_pair's_order": {"agree": 11, "disagree": 3, "too_close_to_tell": 1}, "mean_difference": 1.62, "mean_absolute_difference_as_percent_of_the_mean_size": 81.6, "mean_absolute_difference_in_changes_between_members_as_percent_of_their_mean_size": 77.4}, "HSE06 against r²SCAN+rVV10": {"on_each_member's_sign": {"agree": 4, "disagree": 2}, "on_each_pair's_order": {"agree": 13, "disagree": 2}, "mean_difference": -79.8, "mean_absolute_difference_as_percent_of_the_mean_size": 213.2, "mean_absolute_difference_in_changes_between_members_as_percent_of_their_mean_size": 66.1}}}, {"quantity": "the brookite phase's energy over the rutile one's, in meV per formula unit", "methods_and_checks": [{"for": ["n = 0"], "about": "DFT in VASP at 0 K, in small ordered cells, from structures that the learned potential PET-MAD proposed. Each functional has its own relaxations, but for HSE06, which is on the r²SCAN+rVV10 structures. Of the checks against measurements that bear on such cells, r²SCAN+rVV10 passed none and missed 1, as the members' records say. Every method here puts undoped anatase, brookite and α-PbO₂-type TiO₂ below rutile, though all three are measured to lie above it."}, {"for": ["n = 1 in 16 formula units, Ti₁₅TeO₃₂", "n = 1 in 8 formula units, Ti₇TeO₁₆", "n = 2 in 8 formula units, Ti₆Te₂O₁₆", "n = 3 in 8 formula units, Ti₅Te₃O₁₆", "n = 4 in 8 formula units, Ti₄Te₄O₁₆"], "about": "DFT in VASP at 0 K, in small ordered cells, from structures that the learned potential PET-MAD proposed. Each functional has its own relaxations, but for HSE06, which is on the r²SCAN+rVV10 structures. Of the checks against measurements that bear on such cells, r²SCAN+rVV10 passed none and missed 1, as the members' records say. A doped cell is one arrangement in one shape of cell, either of which can decide the sign of a change. Every method here puts undoped anatase, brookite and α-PbO₂-type TiO₂ below rutile, though all three are measured to lie above it."}], "members": [{"member": "n = 0", "r²SCAN+rVV10": -15.7, "PBEsol": -41.3, "LDA": -31.4, "HSE06": -40.8}, {"member": "n = 1 in 16 formula units, Ti₁₅TeO₃₂", "r²SCAN+rVV10": -12.3, "PBEsol": -34.5, "LDA": -23.2, "HSE06": -45.4}, {"member": "n = 1 in 8 formula units, Ti₇TeO₁₆", "r²SCAN+rVV10": -18.2, "PBEsol": -33.3, "LDA": -22.5, "HSE06": -51.9}, {"member": "n = 2 in 8 formula units, Ti₆Te₂O₁₆", "note": "As the cell repeats, its added Te atoms form endless rows of sites under 4.7 Å apart.", "r²SCAN+rVV10": -19.3, "PBEsol": -36.9, "LDA": -20.5, "HSE06": -60.9}, {"member": "n = 3 in 8 formula units, Ti₅Te₃O₁₆", "note": "As the cell repeats, its added Te atoms form endless rows of sites under 4.7 Å apart.", "r²SCAN+rVV10": -112.8, "PBEsol": -73.2, "LDA": -64.9, "HSE06": -133.8}, {"member": "n = 4 in 8 formula units, Ti₄Te₄O₁₆", "note": "As the cell repeats, its added Te atoms form an endless network of sites under 4.7 Å apart. The functionals end in different forms of the rutile cell, whose framework's bonds number 42 in r²SCAN+rVV10, 45 in PBEsol and 47 in the LDA.", "r²SCAN+rVV10": -178.8, "PBEsol": -143.1, "LDA": -138.7, "HSE06": -201.5}], "agreement": {"margin": 1.5, "all methods": {"on_each_member's_sign": {"agree": 6, "disagree": 0}, "on_each_pair's_order": {"agree": 9, "disagree": 5, "too_close_to_tell": 1}}, "PBEsol against r²SCAN+rVV10": {"on_each_member's_sign": {"agree": 6, "disagree": 0}, "on_each_pair's_order": {"agree": 11, "disagree": 2, "too_close_to_tell": 2}, "mean_difference": -0.867, "mean_absolute_difference_as_percent_of_the_mean_size": 43.6, "mean_absolute_difference_in_changes_between_members_as_percent_of_their_mean_size": 44.6}, "LDA against r²SCAN+rVV10": {"on_each_member's_sign": {"agree": 6, "disagree": 0}, "on_each_pair's_order": {"agree": 10, "disagree": 3, "too_close_to_tell": 2}, "mean_difference": 9.32, "mean_absolute_difference_as_percent_of_the_mean_size": 33.6, "mean_absolute_difference_in_changes_between_members_as_percent_of_their_mean_size": 42.1}, "HSE06 against r²SCAN+rVV10": {"on_each_member's_sign": {"agree": 6, "disagree": 0}, "on_each_pair's_order": {"agree": 13, "disagree": 1, "too_close_to_tell": 1}, "mean_difference": -29.5, "mean_absolute_difference_as_percent_of_the_mean_size": 49.6, "mean_absolute_difference_in_changes_between_members_as_percent_of_their_mean_size": 12.8}}}, {"quantity": "the α-PbO₂-type phase's energy over the rutile one's, in meV per formula unit", "methods_and_checks": [{"for": ["n = 0"], "about": "DFT in VASP at 0 K, in small ordered cells, from structures that the learned potential PET-MAD proposed. Each functional has its own relaxations, but for HSE06, which is on the r²SCAN+rVV10 structures. Of the checks against measurements that bear on such cells, r²SCAN+rVV10 passed none and missed 1, as the members' records say. Every method here puts undoped anatase, brookite and α-PbO₂-type TiO₂ below rutile, though all three are measured to lie above it."}, {"for": ["n = 1 in 16 formula units, Ti₁₅TeO₃₂", "n = 1 in 8 formula units, Ti₇TeO₁₆", "n = 2 in 8 formula units, Ti₆Te₂O₁₆", "n = 3 in 8 formula units, Ti₅Te₃O₁₆", "n = 4 in 8 formula units, Ti₄Te₄O₁₆"], "about": "DFT in VASP at 0 K, in small ordered cells, from structures that the learned potential PET-MAD proposed. Each functional has its own relaxations, but for HSE06, which is on the r²SCAN+rVV10 structures. Of the checks against measurements that bear on such cells, r²SCAN+rVV10 passed none and missed 1, as the members' records say. A doped cell is one arrangement in one shape of cell, either of which can decide the sign of a change. Every method here puts undoped anatase, brookite and α-PbO₂-type TiO₂ below rutile, though all three are measured to lie above it."}], "members": [{"member": "n = 0", "r²SCAN+rVV10": -26.6, "PBEsol": -22.4, "LDA": -28.5, "HSE06": -6.2}, {"member": "n = 1 in 16 formula units, Ti₁₅TeO₃₂", "r²SCAN+rVV10": -26.7, "PBEsol": -22.5, "LDA": -28.5, "HSE06": -11.3}, {"member": "n = 1 in 8 formula units, Ti₇TeO₁₆", "r²SCAN+rVV10": -30.1, "PBEsol": -21.4, "LDA": -28.7, "HSE06": -14.2}, {"member": "n = 2 in 8 formula units, Ti₆Te₂O₁₆", "note": "As the cell repeats, its added Te atoms form endless rows of sites under 4.7 Å apart.", "r²SCAN+rVV10": -60.1, "PBEsol": -43.0, "LDA": -47.2, "HSE06": -46.9}, {"member": "n = 3 in 8 formula units, Ti₅Te₃O₁₆", "note": "As the cell repeats, its added Te atoms form endless rows of sites under 4.7 Å apart. The α-PbO₂-type cell is partly rebuilt, since its framework has 2 bonds that the ideal phase lacks.", "r²SCAN+rVV10": -64.1, "PBEsol": -13.6, "LDA": -17.1, "HSE06": -47.7}, {"member": "n = 4 in 8 formula units, Ti₄Te₄O₁₆", "note": "As the cell repeats, its added Te atoms form an endless network of sites under 4.7 Å apart. The functionals end in different forms of the rutile cell, whose framework's bonds number 42 in r²SCAN+rVV10, 45 in PBEsol and 47 in the LDA. The functionals end in different forms of the α-PbO₂-type cell, whose framework's bonds number 40 in r²SCAN+rVV10, 41 in PBEsol and 45 in the LDA.", "r²SCAN+rVV10": -113.7, "PBEsol": -101.6, "LDA": -101.6, "HSE06": -128.4}], "agreement": {"margin": 1.5, "all methods": {"on_each_member's_sign": {"agree": 6, "disagree": 0}, "on_each_pair's_order": {"agree": 8, "disagree": 4, "too_close_to_tell": 3}}, "PBEsol against r²SCAN+rVV10": {"on_each_member's_sign": {"agree": 6, "disagree": 0}, "on_each_pair's_order": {"agree": 8, "disagree": 4, "too_close_to_tell": 3}, "mean_difference": 16.1, "mean_absolute_difference_as_percent_of_the_mean_size": 30.1, "mean_absolute_difference_in_changes_between_members_as_percent_of_their_mean_size": 47.4}, "LDA against r²SCAN+rVV10": {"on_each_member's_sign": {"agree": 6, "disagree": 0}, "on_each_pair's_order": {"agree": 8, "disagree": 4, "too_close_to_tell": 3}, "mean_difference": 11.6, "mean_absolute_difference_as_percent_of_the_mean_size": 24.0, "mean_absolute_difference_in_changes_between_members_as_percent_of_their_mean_size": 51.8}, "HSE06 against r²SCAN+rVV10": {"on_each_member's_sign": {"agree": 6, "disagree": 0}, "on_each_pair's_order": {"agree": 13, "disagree": 0, "too_close_to_tell": 2}, "mean_difference": 11.1, "mean_absolute_difference_as_percent_of_the_mean_size": 29.9, "mean_absolute_difference_in_changes_between_members_as_percent_of_their_mean_size": 32.1}}}]}